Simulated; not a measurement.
{"formula": "Sb2Se3", "space_group": "Pnma", "property": "point defect", "of": {"defect": "interstitial Sb"}, "method": {"name": "r²SCAN+rVV10 supercell at one k-point, searched from several starting structures in PBEsol, corrected for its size, and set against HSE06's band edges", "program": "VASP 6.6.1, with our DFT code for the band edges and the permittivity, and pydefect 0.10.1 for the correction"}, "notes": ["Charges from +3 to −1 were calculated, in a supercell of 60 atoms whose images lie 11.5 Å apart. There, at one mean-value k-point, away from Γ, VASP relaxed 22 defect structures with PBEsol, and then, with r²SCAN+rVV10, the best at each charge that the defect held. A relaxation stops, often at its first step in the second functional, once it is predicted to gain under 4 meV more in the first or 8 meV in the second, and that gain is counted. One that runs out of steps may have up to 50 meV left. The size correction (after Kumagai and Oba) uses a static permittivity of 11.5 to 16.3 by axis.", "The remaining notes are on the crystal's structure and ground state.", "A crystal with this formula and space group has been made, but this one began from another, predicted structure, and needn't have the same arrangement of atoms.", "Without spin–orbit coupling, a narrow gap in r²SCAN+rVV10 of a compound of Sb, Te, Hg or Tl can be too wide as well as too narrow."], "caution": "Some of these results are doubtful; see the notes after them.", "values": {"host_band_gap_eV": 0.89, "stable_charges": [3, 1, 0], "further_charges_may_be_stable": true, "transition_levels": [{"charges": "+3/+1", "above_valence_band_eV": 0.04, "below_conduction_band_eV": 0.85}, {"charges": "+1/0", "above_valence_band_eV": 0.76, "below_conduction_band_eV": 0.13}], "formation_energy_with_fermi_level_at_valence_band_top_eV": {"+3": 0.68, "+2": 0.79, "+1": 0.76, "0": 1.51, "-1": 2.49}, "formation_energy_with_fermi_level_in_mid_gap_eV": 1.2, "growth_for_these_energies": {"favours_the_defect": "most", "chemical_potentials_from_elements_at_0_K_eV": {"Sb": -0.2}, "in_equilibrium_with": ["the phases into which the crystal would decompose, in its place", "solid SbSe₂ (structure by analogy)", "solid Sb₈Se₉ (structure by analogy)"]}, "unpaired_electrons": {"+3": 0, "+1": 0, "0": 1}}, "structure": {"cell": {"a": 12.557, "b": 3.818, "c": 12.446}, "sites": [["Sb", "4c", 0.0339, 0.25, 0.2383], ["Sb", "4c", 0.2453, 0.25, 0.442], ["Se", "4c", 0.1109, 0.25, 0.961], ["Se", "4c", 0.2403, 0.25, 0.2336], ["Se", "4c", 0.485, 0.25, 0.8837]], "relaxed_in": "r²SCAN+rVV10", "starting_structure": "a calculated one from the Alexandria database"}, "ground_state": {"method": "r²SCAN+rVV10", "program": "our DFT code", "energy_above_hull_meV_per_atom": 67, "magnetic_order": "none"}, "notes_on_the_results": {"notes": ["The perfect crystal gains by a distortion that a defect or a carrier set off in another calculation, so it is probably unstable at 0 K, and these numbers are for the undistorted form.", "Aligned by the mean electrostatic potential, HSE06's valence-band top lies 0.15 eV below r²SCAN+rVV10's, and its conduction-band bottom 0.17 eV above r²SCAN+rVV10's, whose gap is 0.56 eV with the supercell's settings. These values leave out spin–orbit coupling, which narrows the ground state's gap by 0.07 eV. Unless it is said below, a deep level stays put while those edges move, so its depth changes by that edge's shift.", "The level (+3/+1) takes more than one electron at once, but there the charge +2 lies 0.07 eV higher, so near that a negative U isn't shown. No negative state was found to be stable in the gap (though the crossing (0/−1) lies only 0.09 eV inside the conduction band).", "At a charge of +3, it has 3 Se at 2.61 to 2.66 Å and 1 Sb at 3.08 Å. At a charge of +1, it has 4 Se at 2.69 to 3.15 Å and 3 Sb at 3.01 to 3.18 Å. At a charge of 0, with one unpaired electron and 36% of the atoms' spin on two Sb, it has 3 Se at 2.58 to 3.08 Å and 2 Sb at 3.04 to 3.10 Å, and one Sb atom has moved 0.7 Å away from it.", "At a charge of −1 it or the atoms near it can rearrange, but the best such structure that was found misses being stable by 0.09 eV where it comes nearest: it has 1 Se at 2.55 Å and 2 Sb at 2.91 Å, and one Sb atom has moved 0.9 Å away from it.", "These energies put the crystal 17 meV per atom above its competing phases of other formulas, which is within the functional's error, so it is taken as level with them, which narrows the chemical potentials' range or fixes them. From its element at 0 K, whatever else that would form, it costs 0.20 eV less.", "At a charge of +3, +1 and −1 at least one starting structure didn't settle, or rearranged the whole cell, and is left out. That near the valence-band top, and at so high a charge, (+3/+1) may not lie in the gap at all, given the error of the correction for the cell's size. The search stops at a charge of +3, though the defect has more electrons to lose. So a level may be missing, and the formation energy too high where the Fermi level is low. Not every starting structure settled in the search for a distortion that traps an electron at a charge of +3, so a lower state at a charge of +2 may have been missed.", "The size correction reaches 1.5 eV, so the energy at a charge of +3 is less sure. The level (+3/+1) lies inside r²SCAN's own valence band, and would leave the gap if it moved with that edge to HSE06's. Each charge's spin was chosen at a k-point that splits degenerate levels, and in PBEsol unless another came close there, so a higher one may be the true one. Only its likeliest places were calculated, so a lower one may have been missed. Only the nearest neighbours are listed, so longer bonds may be left out.", "The remaining notes are on the crystal's structure and ground state.", "The crystal lies 67 meV per atom above another structure of this formula, a measured one (COD 1537807) in space group Pnma too but with its atoms arranged differently."], "on_the_method": {"known_error": "This sort of defect wasn't checked systematically, but donors' levels deeper than 0.1 eV were 0.4 eV from measured ones on average, and anion vacancies' 0.6 eV; formation energies were 0.5 eV off for Schottky and Frenkel pairs, nearly all in halides, and a like calculation of neutral oxygen vacancies was 0.8 eV off."}}, "run_times": {"this_property": ["Our DFT code, r²SCAN single point (20 atoms, 20 k-points): 20 s on 4 vCPUs (AMD EPYC).", "Our DFT code, r²SCAN single point (20 atoms, 90 k-points): 13 s on 16 vCPUs (AMD EPYC).", "Our DFT code, r²SCAN single point with band energies (20 atoms, 40 k-points, bands at 74 k-points): 32 s on 16 vCPUs (AMD EPYC).", "Our DFT code, r²SCAN single point with band energies, 2 runs (20 atoms, bands at 4 k-points): 17 s (32 k-points) and 30 s (40 k-points) on 4 vCPUs (AMD EPYC).", "Our DFT code, HSE06 single point with band energies (20 atoms, 32 k-points, bands at 1 k-point): 3.0 min on 32 vCPUs (AMD EPYC).", "Our DFT code, r²SCAN DFPT Γ-point phonons, permittivity and Born charges with their ground state (20 atoms, 90 k-points, further k-points of its own for the field's response): 4.6 min on 16 vCPUs (Intel Xeon).", "pydefect, finite-size charge corrections, 24 runs: 2 to 3 s each on 4 vCPUs (Intel Xeon), summing to 56 s.", "Its runs, timed or not, include those on the perfect crystal, and any on an element, but not those behind its hull of competing phases."]}}